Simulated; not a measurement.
{"film": "CoSi", "face": "CoSi(100)", "precursor": "Co(CO)3(NO)", "co_reactants": ["SiH3Cl"], "about": "A calculated cycle of thermal atomic layer deposition (ALD), in growth on one face of the film itself, so it says nothing of nucleation on another material. Its values are calculated, and use a measurement only where they say so. The precursor and the process may never have been tried, and volatility wasn't calculated. * marks an adsorbed species, (g) a gas and (s) a solid. Formulas show which atoms are joined, and no multiple bonds.", "caveat": "In rev-vdW-DF2's tests of this slab with Cl, CO and an adatom, a finer k-mesh than the energies' moved an energy of adsorption by up to 0.008 eV (0.5%), a wider cell (where the site was the same) by 0.005 eV (0.3%), and more held layers by 0.01 eV (0.7%), where the percentages are of those energies' mean size. The clean slab has no moment in rev-vdW-DF2, but r²SCAN+rVV10 has a magnetic state that is 20 meV an atom lower, which isn't used.", "series": ["Thermal ALD on CoSi(100) with SiH3Cl, in which the metal's precursor changes", "Thermal ALD on CoSi(100) from Co(CO)3(NO), in which the co-reactant changes", "Thermal ALD from Co(CO)3(NO) and SiH3Cl, in which the film or its face changes"], "conditions": "Co(CO)3(NO) at 10 Pa for 2 s, then SiH3Cl at 100 Pa for 10 s, each followed by 5 s in vacuum.", "method": {"slab": "The slab was cut from the crystal at rev-vdW-DF2's lattice (a = 4.419 Å), and is 7.5 Å thick, with its lowest 50% of atoms held and Co and Si outermost. In rev-vdW-DF2 it had the lowest surface energy, by only 1 to 3%, of 29 endings of 6 low-index faces that aren't polar, each in its smallest cell, at chemical potentials midway between those of the film's equilibria with its two neighbouring solids.", "dft": "Plane-wave PAW DFT in our DFT code. Each adsorbed fragment and each step was calculated alone on a slab about 11 to 14 Å wide. Learned potentials proposed poses and paths, and rev-vdW-DF2 gave the structures and the adsorbates' harmonic vibrations. r²SCAN+rVV10, optB88-vdW and RPBE are single points on those. optB88-vdW is close kin to rev-vdW-DF2, so their agreement shows little. RPBE has no dispersion, and can leave a molecule unbound on those structures, which acts as a false barrier to its landing, so its kinetics means little for bulky precursors. r²SCAN+rVV10 would make this slab a magnet, so for states with a moment it ran without spin, and rev-vdW-DF2's change with spin was added. ", "network": "The steps were listed by rule: the loss of each ligand, the scissions of small fragments, chosen transfers of H and of ligands, and the ways to volatile products. A step outside that list may be faster. A metal complex or silane that any of our cycles doses is taken only in the pose in which it lands, even where a step makes it on the face. Some have a form that is lower by 0.2 to about 2 eV, so such a step can be far too slow. No step here joins C* to C2*, which can matter. ", "rates": "Harmonic transition-state theory, on the adsorbates' own modes less a saddle's lowest, with those under 50 cm⁻¹ raised to that, and ideal gases with their full entropy. There's no tunnelling, and equivalent paths count once. Diffusion and a molecule's landing in its adsorbed state are assumed to have no barrier. An atom joins or leaves a solid, with no barrier, as a bare adatom. On a flat face a lone one usually lies well above the solid, so the last ligand may leave more easily at a real step or island. A metal atom can also do so with one of the face's O, as at a kink, and in a further run with one halogen. Either can give etching, which may or may not be real. Where DFT's layers of a compound film's own elements, or of Al or Zn, gather into islands, atoms also pass straight between those and the solids, which can speed etching as well as growth, though a step's values are a lone adatom's. Other atoms first have to leave theirs.", "simulation": "Our own mean-field rate equations, with 15 sites a nm² and nothing fitted to measurements, ran from the clean face for up to 100 cycles. Residues can go on building up for thousands, so even a growth that isn't marked as still changing may later fall, or stop. By-products never return, one with a metal, Si or B but no C or H leaves no faster than its vapour pressure in that functional allows (where it isn't also a reactant, and the calculated solids and 100 Pa of O2 can make it up; RPBE's is often many powers of ten above the others', and can give false etching), and the face keeps its structure. In a cycle, residues stay on top and block the face, and a solid that their chemical potentials favour is only noted. The precursor was also run by itself, on the steps that all its cycles on this face share, and once more with its metal's carbides, nitrides, oxides and phosphides free to grow and one atomic layer of the film within reach. Any carbon of its own can also become graphite, with no barrier, in a third such run, and in no other. In those three its own O, and its N except on a nitride, are crowded as its other fragments are. No other solid has a surface of its own, so the model can miss the growth of an oxide that ends a real window. The cycles ended sooner only where they repeated exactly, or were very slow to integrate. Any others are marked as still changing if their deposit varied by over 5% plus 0.005 atoms a nm² in the last 30, unless they swing. A swing's mean can depend on the time steps. The metal and each calculated compound of the film's two elements can grow, with no barrier to nucleation or to mixing, though a bare metal atom reaches a compound only through its pure solid, and one atomic layer of the earlier film can react in each cycle, or in the whole of a reactant's run by itself. Many windows rest on that depth. Si or B that nothing takes up stays adsorbed, so its dose limits itself by assumption. Bare foreign adatoms that are under 1e-20 a site name no solid, unless the face also holds islands of them, or bare carbon chains.", "crowding": "A fragment's binding weakens as in DFT's layers of it, or of one with the same two or more atoms other than H, and steeply beyond the densest, which a small cell can make too sharp for a large ligand. Any other, and NH3, is raised by the layer's spreading pressure times its van der Waals footprint, and if it's volatile by at most its binding. Any attraction in DFT's layers is left out, unless single atoms gather into islands. A gas with a calculated vapour pressure counts as volatile above 1e-4 Pa, a sharp switch that can itself start or stop the growth. Only this cycle's own layers lend their curves, so another cycle on this face may crowd the same fragment differently. A molecule that may lie on top of the layer takes almost no room, so one that evaporates slowly can pile up past a layer. A metal complex's saddle is raised as its reactants are, and any other by the mean of its two sides. There are no hydrogen bonds between unlike species, so NH3 and H2O are hindered too much. In 5678 of our rev-vdW-DF2 calculations of a fragment or a saddle in a layer of another, made after this rule was chosen, the mean rise was 0.52 eV, and 0.80 eV by this rule, whose mean error was 0.50 eV (77% of the rises' mean size). 40% of those layers were of O, CO, Cl or F, and 75% on pure metals. A full layer can jam, since a step's products need their whole size in it, which can give a false lack of growth. Growth can be very sensitive to those sizes: making one residue 7% smaller cut one cycle's a hundredfold, and giving fragments that differ only in H their own sizes, in place of one, moved some onsets by over 200 K, in several functionals alike. The model also assumes that H crowds only H, that bare metal atoms crowd only each other, that a co-reactant's own O, N, halogen, Si, B, Al or Zn species crowd only each other (but for O beside a halide or oxide precursor), and that all the rest crowd each other. In DFT's layers those groups do crowd each other. The assumption stands in for a real layer's defects and for reactions on top of it, so the groups' amounts can add up to more than a real face holds. One further run has a single group."}, "checks_against_measurements": ["This model missed our pass mark against published processes (70% of each outcome right, and temperatures within 50 K, better than guessing their median and 75% in order). So did an earlier version, whose cases guided its changes. It ran at its own doses, on flat faces, and is fitted to no case, but wasn't built blind to any. Growth counted, self-limited or not, at any temperature that the paper tried, unless one foreign solid stayed favoured. The figures are rev-vdW-DF2's. Its new cases are too few for a pass. Of 6 processes that grew the metal, it grew it in 3, but all of those are just old cases with one more dose. In 6 that grew an oxide or a nitride, it grew no metal, but nothing else either. For 7 precursors, its temperatures of decomposition were a mean 219 K from the published ones (42% of the absolute temperature; +162 K with its sign), or 120 K (23%; +40 K) if their carbon can become graphite, against 85 K for guessing their median. Many of the published ones are only upper bounds, and one is disputed. On the old cases, which are no test of the changes, it grew the metal in 19 of the 24 that did (RPBE in 4, and rev-vdW-DF2 in 2 if every adsorbate crowds every other), and wrongly in 3 of the 11 that didn't. It was off by 78 K (16%; +58 K) in 18 lowest reported temperatures of growth, against 47 K for guessing, and by 267 K (50%; +255 K) in 8 of decomposition, or 126 K (24%; +37 K) with graphite, against 86 K. Temperatures outside 50 to 650 °C count as those ends, and without graphite 9 of the 15 precursors didn't decompose below 650 °C. Most of the processes that grew the metal burn the ligands of Ru, Rh or Ir, and none confirms the model's growth from a chloride, or of a silicide or an aluminide.", "Against the tabulated enthalpies of 26 whole reactions of 12 precursors (halides, carbonyls and RuO₄), for each molecule of precursor, the mean absolute error was 1.57 eV (47% of the mean size) in rev-vdW-DF2, 1.59 (47%) in r²SCAN+rVV10, 1.94 (57%) in optB88-vdW and 1.76 (52%) in RPBE. Every one was too far uphill in every method, so the methods' spread doesn't show this error. VASP repeated three of them in all but RPBE, and was a further 0.05 to 0.36 eV uphill (2% to 13% of the error). In rev-vdW-DF2, 93 differences between them of over 0.3 eV (5.1 on average) were 15% off, and 95% had the right sign. So rev-vdW-DF2 missed our pass mark (0.5 eV and 15%). For 3 that burn two precursors' ligands, the mean absolute error was 5.53 eV (8.9% of the mean size) in rev-vdW-DF2, 4.46 (7.1%) in r²SCAN+rVV10, 5.67 (9.1%) in optB88-vdW and 4.88 (7.8%) in RPBE. So rev-vdW-DF2 missed our pass mark (the same).", "Against 15 barriers of small molecules on Ru, Rh, Ir and NiAl, derived from measurements (three are those of functionals that match molecular beams, one of them RPBE), the mean absolute error was 0.41 eV (46% of the mean size) in rev-vdW-DF2, 0.50 (55%) in r²SCAN+rVV10, 0.35 (39%) in optB88-vdW and 0.16 (18%) in RPBE. On average rev-vdW-DF2 put the 7 from the gas 0.56 eV (77%) too low, the 5 splittings on the surface 0.29 eV (31%) too low and the 3 recombinations 0.28 eV (22%) too high. In rev-vdW-DF2, 29 differences between them of over 0.2 eV (0.87 on average) were 58% off, and 86% had the right sign. So rev-vdW-DF2 missed our pass mark (0.2 eV and 25%, with differences under 50% off and 85% right in sign). RPBE met it. Trends between faces are barely tested. No measured case had a halogen, a precursor or a large ligand, or was on Mo or a silicide.", "Against 9 binding energies of H, O and small molecules on Ru, Rh and Ir, derived from measurements, the mean absolute error was 0.33 eV (29% of the mean size) in rev-vdW-DF2, 0.49 (43%) in r²SCAN+rVV10, 0.33 (29%) in optB88-vdW and 0.29 (25%) in RPBE. In rev-vdW-DF2, all of them were too strong. RPBE's error is mostly that of NH₃ and two alkanes, which it binds too weakly or not at all. In rev-vdW-DF2, 7 differences between them of over 0.2 eV (0.61 on average) were 25% off, and 100% had the right sign. So rev-vdW-DF2 missed our pass mark (0.2 eV and 25%, with differences under 50% off and 85% right in sign). Trends between faces are barely tested. No measured case had a halogen, a precursor or a large ligand, or was on Mo or a compound."], "this_network": {"fragments": 68, "steps": {"with a saddle": 92, "with no saddle on their lowest proposed path": 5, "with an estimated top": 3, "dropped, since a fragment of theirs falls apart by itself": 1}, "layers": 22}, "how_steps_are_given": "Each functional's list is the reaction energy and the barrier (electronic, in eV), and log10 of the rate constant per second at 200, 300 and 400 °C. All are for the bare face, and count from reactants that lie apart, so crowding changes them. A rate is the constant times each reactant's coverage, and a landing's is for one site at its dose's pressure. The bonds and the prefactor are rev-vdW-DF2's, and the prefactor goes with the electronic barrier at 300 °C. The lists of fastest steps rank only scissions, chosen transfers and desorption, and not additions or most other reverse steps, which may be faster.", "cycle": {"simulation": "rev-vdW-DF2's at 325 °C", "outcome": "growth, off the film's composition, with solid SiO2 favoured; a dose converts or removes nearly all of the main solid within reach, so the amounts may depend on that assumed depth; the deposit rises steeply with a longer dose of Co(CO)3(NO), to several layers", "its last cycle's balance for each Co atom, to two figures, without traces but with side reactions, which an endless supply of gas can make huge": "Co(CO)3(NO)(g) + 3.1 SiH3Cl(g) → CoSi2(s) + 0.4 SiHCl3(g) + 0.66 SiCl2(g) + 3 CO(g) + 4.1 H2(g) + 0.94 NO(g) + 0.55 HCl(g) + 0.051 H2O(g)", "route": "One closed route along that cycle's net flows, for one unit of CoSi2. Others run beside it, so its net reaction needn't be the balance.", "net": {"reaction": "Co(CO)3(NO)(g) + 3 SiH3Cl(g) → CoSi2(s) + SiHCl3(g) + 3 CO(g) + 4 H2(g) + NO(g)", "electronic energy, and free energy at 200, 300 and 400 °C with each gas at 1 bar, in eV": {"rev-vdW-DF2": [1.92, -1.18, -1.76, -2.34], "r²SCAN+rVV10": [1.83, -1.28, -1.85, -2.43], "optB88-vdW": [2.15, -0.95, -1.53, -2.11], "RPBE": [2.18, -0.93, -1.5, -2.08]}, "agreement": "The functionals agree on the sign at 300 °C, where they differ by up to 0.35 eV, or 21% of its mean size.", "by_other_methods": {"about": "Enthalpy at 298 K, partly from measurement. The gases and the solid's free atoms are in each method, in Gaussians, with rev-vdW-DF2's vibrations. The atoms condense by their elements' measured enthalpies of sublimation (CRC Handbook, 2000), and a compound forms from its elements in rev-vdW-DF2. It has no spin–orbit coupling, whose lowering of a heavy atom would put deposition further downhill. No rate or simulation uses it. Against the tabulated enthalpies of 12 reductions of gaseous halides and oxides by H₂, the mean absolute error was 0.46 eV (20% of the mean size) in ωB97M-V, 0.55 (23%) in ωB97M(2) and 0.35 (15%) in CCSD(T). So ωB97M-V missed our pass mark (0.5 eV and 15%). On the 26 reactions by which the slabs' methods were checked, the mean absolute error was 0.72 eV (21% of the mean size) in ωB97M-V, 0.85 (25%) in ωB97M(2) and 0.32 (9.4%) in CCSD(T). On the 3 that burn ligands, the mean absolute error was 1.68 eV (2.7% of the mean size) in ωB97M-V, 1.68 (2.7%) in ωB97M(2) and 0.32 (2.1%) in CCSD(T) (on the 1 that gave a value). No scored case had Rh or Ir. The double hybrid ωB97M(2) can break down on Ni and Co complexes: it gives 4.0 eV for Ni(CO)4 → Ni + 4 CO, over twice CCSD(T)'s 1.9. No scored case had Co.", "enthalpy_at_25_°C_eV": {"ωB97M-V": -1.37, "ωB97M(2)": 2.34}}}, "doses": [{"dose": "Co(CO)3(NO)", "sum": "Co(CO)3(NO)(g) + Si* → CoSi(s) + 3 CO(g) + NO(g)", "steps": [{"step": "Co(CO)3(NO)(g) → Co(CO)3(NO)*", "rev-vdW-DF2": [-1.92, 0.0, 3.8, 3.7, 3.7], "r²SCAN+rVV10": [-2.33, 0.0, 3.8, 3.7, 3.7], "optB88-vdW": [-1.93, 0.0, 3.8, 3.7, 3.7], "RPBE": [-0.34, 0.0, 0.9, 0.4, 0.2]}, {"step": "Co(CO)3(NO)* → Co(CO)2(NO)* + CO*", "note": "Its top isn't a converged saddle, but is held where a learned potential's was.", "rev-vdW-DF2": [-2.05, 0.0, 13.0, 13.1, 13.1], "r²SCAN+rVV10": [-2.02, 0.0, 13.0, 13.1, 13.1], "optB88-vdW": [-1.99, 0.0, 13.0, 13.1, 13.1], "RPBE": [-2.31, 0.0, 13.0, 13.1, 13.1], "log10_prefactor": 13.1}, {"step": "Co(CO)2(NO)* → Co(CO)(NO)* + CO*", "rev-vdW-DF2": [-0.51, 0.1, 11.8, 12.0, 12.1], "r²SCAN+rVV10": [-0.61, 0.08, 12.0, 12.1, 12.3], "optB88-vdW": [-0.52, 0.1, 11.8, 12.0, 12.1], "RPBE": [-0.57, 0.07, 12.1, 12.2, 12.3], "bonds_at_the_saddle": "Co–C 2.35 Å", "log10_prefactor": 12.9}, {"step": "Co(CO)(NO)* → Co(NO)* + CO*", "rev-vdW-DF2": [0.1, 0.39, 9.2, 10.0, 10.5], "r²SCAN+rVV10": [0.08, 0.45, 8.6, 9.4, 10.0], "optB88-vdW": [0.12, 0.4, 9.2, 9.9, 10.4], "RPBE": [0.1, 0.3, 10.3, 10.8, 11.2], "bonds_at_the_saddle": "Co–C 3.05 Å", "log10_prefactor": 13.4}, {"step": "Co(NO)* → Co* + NO*", "rev-vdW-DF2": [0.57, 0.75, 4.9, 6.3, 7.2], "r²SCAN+rVV10": [0.69, 0.84, 3.9, 5.5, 6.6], "optB88-vdW": [0.56, 0.72, 5.2, 6.5, 7.4], "RPBE": [0.36, 0.66, 5.8, 7.0, 7.9], "bonds_at_the_saddle": "Co–O 2.57 Å", "log10_prefactor": 12.8}, {"step": "CO* → CO(g)", "times": "3", "rev-vdW-DF2": [2.08, 2.08, -5.6, -1.9, 0.6], "r²SCAN+rVV10": [2.26, 2.26, -7.5, -3.5, -0.7], "optB88-vdW": [2.04, 2.04, -5.2, -1.6, 0.9], "RPBE": [1.72, 1.72, -1.7, 1.3, 3.4], "log10_prefactor": 16.4}, {"step": "NO* → NO(g)", "rev-vdW-DF2": [2.54, 2.54, -10.1, -5.6, -2.5], "r²SCAN+rVV10": [2.53, 2.53, -10.1, -5.6, -2.4], "optB88-vdW": [2.47, 2.47, -9.5, -5.1, -2.0], "RPBE": [2.09, 2.09, -5.4, -1.7, 0.9], "log10_prefactor": 16.7}, {"step": "Co* → Co(s)", "note": "r²SCAN+rVV10's energy is left out, since the adatom's borrowed change with spin wouldn't cancel against the solid's own. That functional's simulation still uses it.", "reaction_energy_eV": {"rev-vdW-DF2": -1.12, "optB88-vdW": -1.08, "RPBE": -0.96}}, {"step": "1/2 Co(s) + Si* → 1/2 CoSi2(s)", "times": "2", "reaction_energy_eV": {"rev-vdW-DF2": -0.59, "r²SCAN+rVV10": -0.55, "optB88-vdW": -0.58, "RPBE": -0.57}}, {"step": "CoSi2(s) → CoSi(s) + Si*", "reaction_energy_eV": {"rev-vdW-DF2": 0.09, "r²SCAN+rVV10": 0.16, "optB88-vdW": 0.17, "RPBE": 0.09}}]}, {"dose": "SiH3Cl", "sum": "CoSi(s) + 3 SiH3Cl(g) → CoSi2(s) + SiHCl3(g) + 4 H2(g) + Si*", "steps": [{"step": "SiH3Cl(g) → SiH3Cl*", "times": "3", "rev-vdW-DF2": [-1.57, 0.0, 5.0, 5.0, 4.9], "r²SCAN+rVV10": [-1.78, 0.0, 5.0, 5.0, 4.9], "optB88-vdW": [-1.49, 0.0, 5.0, 5.0, 4.9], "RPBE": [-0.74, 0.0, 5.0, 5.0, 4.9]}, {"step": "SiH3Cl* → SiH2Cl* + H*, with no saddle by assumption", "times": "3", "note": "Many starts of SiH3Cl* fell apart as they relaxed on the learned potential PET-MAD, so the simulation lets it split and rejoin with no saddle, beside any path that has one. DFT didn't test that.", "reaction_energy_eV": {"rev-vdW-DF2": -0.18, "r²SCAN+rVV10": -0.25, "optB88-vdW": -0.03, "RPBE": -0.08}}, {"step": "SiH2Cl* → SiHCl* + H*", "times": "3", "rev-vdW-DF2": [0.26, 0.26, 10.8, 11.3, 11.7], "r²SCAN+rVV10": [0.28, 0.28, 10.5, 11.1, 11.5], "optB88-vdW": [0.25, 0.25, 10.8, 11.4, 11.7], "RPBE": [0.22, 0.22, 11.2, 11.6, 12.0], "bonds_at_the_saddle": "Si–H 2.37 Å", "log10_prefactor": 13.6}, {"step": "SiHCl* → SiCl* + H*", "times": "3", "rev-vdW-DF2": [0.07, 0.26, 10.9, 11.3, 11.6], "r²SCAN+rVV10": [0.17, 0.22, 11.2, 11.6, 11.9], "optB88-vdW": [0.08, 0.28, 10.7, 11.2, 11.5], "RPBE": [0.1, 0.15, 12.0, 12.3, 12.5], "bonds_at_the_saddle": "Si–H 2.40 Å", "log10_prefactor": 13.6}, {"step": "SiCl* → Cl* + Si*", "times": "2", "rev-vdW-DF2": [0.03, 0.09, 11.6, 11.8, 11.9], "r²SCAN+rVV10": [-0.03, 0.1, 11.5, 11.7, 11.8], "optB88-vdW": [0.04, 0.09, 11.7, 11.8, 11.9], "RPBE": [-0.03, 0.09, 11.7, 11.8, 11.9], "bonds_at_the_saddle": "Si–Cl 3.07 Å", "log10_prefactor": 12.6}, {"step": "SiCl* + Cl* → SiCl2*", "rev-vdW-DF2": [0.06, 0.29, 9.2, 9.8, 10.2], "r²SCAN+rVV10": [-0.01, 0.22, 10.1, 10.5, 10.8], "optB88-vdW": [0.06, 0.28, 9.3, 9.9, 10.2], "RPBE": [0.01, 0.2, 10.2, 10.6, 10.9], "bonds_at_the_saddle": "Cl–Si 3.58 Å", "log10_prefactor": 12.4}, {"step": "SiCl2* + Cl* → SiCl3*", "rev-vdW-DF2": [-0.05, 0.07, 12.1, 12.2, 12.3], "r²SCAN+rVV10": [0.08, 0.17, 11.0, 11.3, 11.5], "optB88-vdW": [-0.19, 0.0, 13.0, 13.1, 13.1], "RPBE": [-0.22, 0.0, 13.0, 13.1, 13.1], "bonds_at_the_saddle": "Cl–Si 2.69 Å", "log10_prefactor": 12.8}, {"step": "SiCl3* + H* → SiHCl3*", "note": "In DFT further bonds parted beyond its top.", "rev-vdW-DF2": [7.7, 8.7, 9.3], "r²SCAN+rVV10": [0.49, 0.49, 7.4, 8.4, 9.2], "optB88-vdW": [0.45, 0.6, 6.5, 7.6, 8.4], "RPBE": [0.65, 0.68, 5.5, 6.8, 7.7], "bonds_at_the_saddle": "Si–H 2.49 Å", "log10_prefactor": 12.8}, {"step": "SiHCl3* → SiHCl3(g)", "rev-vdW-DF2": [4.6, 6.6, 8.0], "r²SCAN+rVV10": [1.27, 1.27, 3.8, 6.0, 7.5], "optB88-vdW": [1.19, 1.19, 4.6, 6.6, 8.0], "RPBE": [-0.01, 0.0, 13.0, 13.1, 13.1], "log10_prefactor": 17.1}, {"step": "CoSi(s) + Si* → CoSi2(s)", "reaction_energy_eV": {"rev-vdW-DF2": -0.09, "r²SCAN+rVV10": -0.16, "optB88-vdW": -0.17, "RPBE": -0.09}}, {"step": "2 H* → H2*", "times": "4", "rev-vdW-DF2": [-0.21, 0.22, 11.6, 12.0, 12.3], "r²SCAN+rVV10": [-0.26, 0.16, 12.2, 12.5, 12.7], "optB88-vdW": [-0.2, 0.26, 11.1, 11.6, 11.9], "RPBE": [-0.21, 0.26, 11.1, 11.6, 11.9], "bonds_at_the_saddle": "H–H 1.97 Å", "log10_prefactor": 13.9}, {"step": "H2* → H2(g)", "times": "4", "rev-vdW-DF2": [0.66, 0.66, 8.5, 9.6, 10.3], "r²SCAN+rVV10": [0.83, 0.83, 6.6, 8.0, 9.0], "optB88-vdW": [0.59, 0.59, 9.2, 10.2, 10.8], "RPBE": [0.44, 0.44, 10.8, 11.5, 11.9], "log10_prefactor": 15.3}]}]}, "competing_reactions": {"fastest_steps_of_each_reactant_and_ligand": {"Co(CO)3(NO)*": [{"step": "Co(CO)3(NO)* → Co(CO)3* + NO*", "note": "Its top isn't a converged saddle, but is held where a learned potential's was.", "rev-vdW-DF2": [-1.47, 0.0, 13.0, 13.1, 13.1], "r²SCAN+rVV10": [-1.44, 0.0, 13.0, 13.1, 13.1], "optB88-vdW": [-1.39, 0.0, 13.0, 13.1, 13.1], "RPBE": [-1.76, 0.0, 13.0, 13.1, 13.1], "log10_prefactor": 13.1}, {"step": "Co(CO)3(NO)* → Co(CO)2(NO)* + CO*", "values": "as above"}, {"step": "Co(CO)3(NO)* → Co(CO)3(NO)(g)", "rev-vdW-DF2": [1.92, 1.92, -1.0, 2.5, 4.9], "r²SCAN+rVV10": [2.33, 2.33, -5.4, -1.1, 1.8], "optB88-vdW": [1.93, 1.93, -1.1, 2.3, 4.8], "RPBE": [0.34, 0.34, 13.0, 13.1, 13.1], "log10_prefactor": 19.3}], "SiH3Cl*": [{"step": "SiH3Cl* → SiH2Cl* + H*, with no saddle by assumption", "values": "as above"}, {"step": "SiH3Cl* → SiH2Cl* + H*", "rev-vdW-DF2": [-0.18, 0.35, 10.3, 10.8, 11.2], "r²SCAN+rVV10": [-0.25, 0.38, 9.9, 10.5, 11.0], "optB88-vdW": [-0.03, 0.37, 10.0, 10.6, 11.0], "RPBE": [-0.08, 0.35, 10.2, 10.8, 11.2], "bonds_at_the_saddle": "Si–H 2.68 Å", "log10_prefactor": 13.9}, {"step": "SiH3Cl* → SiH3* + Cl*", "rev-vdW-DF2": [-0.06, 0.4, 8.7, 9.4, 9.9], "r²SCAN+rVV10": [-0.15, 0.44, 8.2, 9.1, 9.6], "optB88-vdW": [0.04, 0.38, 8.8, 9.6, 10.0], "RPBE": [-0.04, 0.38, 8.8, 9.6, 10.1], "bonds_at_the_saddle": "Si–Cl 2.86 Å", "log10_prefactor": 12.9}, {"step": "SiH3Cl* → SiH3Cl(g)", "rev-vdW-DF2": [1.57, 1.57, 0.5, 3.3, 5.2], "r²SCAN+rVV10": [1.78, 1.78, -1.8, 1.4, 3.6], "optB88-vdW": [1.49, 1.49, 1.3, 3.9, 5.7], "RPBE": [0.74, 0.74, 9.3, 10.6, 11.4], "log10_prefactor": 17.0}], "CO*": [{"step": "CO* → CO(g)", "values": "as above"}, {"step": "CO* → C* + O*", "rev-vdW-DF2": [1.45, 2.74, -16.5, -11.6, -8.1], "r²SCAN+rVV10": [1.52, 2.84, -17.6, -12.5, -8.9], "optB88-vdW": [1.36, 2.79, -17.1, -12.0, -8.5], "RPBE": [2.04, 3.03, -19.7, -14.2, -10.3], "bonds_at_the_saddle": "C–O 1.86 Å", "log10_prefactor": 12.5}], "NO*": [{"step": "NO* → N* + O*", "rev-vdW-DF2": [-1.33, 0.94, 2.4, 4.0, 5.2], "r²SCAN+rVV10": [-1.61, 0.88, 3.0, 4.5, 5.6], "optB88-vdW": [-1.51, 0.87, 3.1, 4.6, 5.7], "RPBE": [-0.88, 1.24, -0.8, 1.4, 2.9], "bonds_at_the_saddle": "N–O 1.62 Å", "log10_prefactor": 12.3}, {"step": "NO* → NO(g)", "values": "as above"}]}, "the_precursor_alone": {"about": "One dose and purge of the precursor on the clean face at 400 °C, in rev-vdW-DF2's simulation.", "gases_given_off_less_taken_up_per_nm2": {"CO(g)": 100, "Co(CO)3(NO)(g)": -34, "NO(g)": 20, "N2(g)": 6.7, "CO2(g)": 1.1}, "left_on_each_nm2": {"O*": 12, "Co*": 0.12}, "one_of_its_routes": "Co(CO)3(NO)(g) → Co(s) + 3 CO(g) + NO(g)", "steps": [{"step": "Co(CO)3(NO)(g) → Co(CO)3(NO)*", "values": "as above"}, {"step": "Co(CO)3(NO)* → Co(CO)2(NO)* + CO*", "values": "as above"}, {"step": "Co(CO)2(NO)* → Co(CO)(NO)* + CO*", "values": "as above"}, {"step": "Co(CO)(NO)* → Co(NO)* + CO*", "values": "as above"}, {"step": "Co(NO)* → Co* + NO*", "values": "as above"}, {"step": "CO* → CO(g)", "times": "3", "values": "as above"}, {"step": "NO* → NO(g)", "values": "as above"}, {"step": "Co* → Co(s)", "values": "as above"}]}, "by_thermodynamics": {"about": "Each reactant's most favourable overall reaction by itself or with the film, whatever its rate, among the calculated solids and this network's gases, by rev-vdW-DF2's free energy at 300 °C.", "Co(CO)3(NO)": {"reaction": "13/2 CoSi(s) + Co(CO)3(NO)(g) → 15/4 Co2Si(s) + 1/4 Si3N4(s) + 2 SiO2(s) + 3 C(s)", "electronic energy, and free energy at 200, 300 and 400 °C with each gas at 1 bar, in eV": {"rev-vdW-DF2": [-11.88, -10.16, -9.83, -9.49], "r²SCAN+rVV10": [-13.62, -11.89, -11.56, -11.22], "optB88-vdW": [-12.88, -11.16, -10.83, -10.49], "RPBE": [-9.12, -7.4, -7.07, -6.73]}, "agreement": "The functionals agree on the sign at 300 °C, where they differ by up to 4.49 eV, or 46% of its mean size."}, "SiH3Cl": {"reaction": "3/4 CoSi(s) + SiH3Cl(g) → 3/4 CoSi2(s) + 1/4 SiCl4(g) + 3/2 H2(g)", "electronic energy, and free energy at 200, 300 and 400 °C with each gas at 1 bar, in eV": {"rev-vdW-DF2": [-0.33, -0.67, -0.73, -0.79], "r²SCAN+rVV10": [-0.36, -0.69, -0.75, -0.82], "optB88-vdW": [-0.27, -0.6, -0.66, -0.72], "RPBE": [-0.12, -0.45, -0.51, -0.57]}, "agreement": "The functionals agree on the sign at 300 °C, where they differ by up to 0.24 eV, or 36% of its mean size."}}, "decomposition_in_the_gas": {"method": "Single points in Gaussian bases in our DFT code, on PBE0-D3(BJ) structures, for the single steps that a search with the learned potential OrbMol-v2 found likeliest. Saddles have transition-state theory's rates, and bonds that break without one a ceiling, from rejoining at every collision. The rates are for 10 Pa of the vapour in 100 Pa of N2, and are forward ones alone, so less is lost where the products rejoin. Surfaces, chains and routes of several steps aren't counted, and can be far faster. Against 5 measured rates of silanes' and aluminium alkyls' eliminations at high pressure, the rates were off by a mean factor of 18.1 in ωB97M-V, 19.8 in PBE0-D3(BJ) and 86.0 in r²SCAN-D4. As free-energy barriers, in ωB97M-V, 8 differences between them of over 0.2 eV (0.68 on average) were 29% off, and 100% had the right sign. So ωB97M-V missed our pass mark (tenfold, with differences under 50% off and 85% right in sign). No transition metal's rate was checked, nor the slowing at low pressure. These rates aren't in the simulation.", "Co(CO)3(NO)": {"fastest_at_400_°C": "Co(CO)3(NO) → Co(CO)2(NO) + CO", "doubts": ["Some of these results are doubtful; see the notes after them."], "log10 of a ceiling on the calculated channels' forward rate per second at 200, 300 and 400 °C": {"ωB97M-V": [3.1, 4.5, 5.4], "PBE0-D3(BJ)": [1.3, 3.2, 4.4], "r²SCAN-D4": [-2.5, 0.6, 2.5], "ωB97M(2)": [-10.8, -5.6, -2.1]}, "notes_on_the_results": {"doubts": ["The energy of Co(CO)3(NO) → Co(CO)2(NO) + CO by ωB97M(2) lies 78 kJ/mol outside the other functionals' 125 to 198 (all electronic). Either side may be wrong.", "CCSD(T)'s energy of Co(CO)3(NO) → Co(CO)2(NO) + CO isn't given, as its restricted orbitals can't hold opposed spins."]}}, "SiH3Cl": {"fastest_at_400_°C": "SiH3Cl → SiHCl + H2", "log10 of the calculated channels' forward rate per second at 200, 300 and 400 °C": {"ωB97M-V": [-16.1, -11.2, -7.7], "PBE0-D3(BJ)": [-14.9, -10.2, -6.9], "r²SCAN-D4": [-14.4, -9.8, -6.6], "ωB97M(2)": [-17.2, -12.1, -8.5], "CCSD(T)": [-16.5, -11.5, -8.0]}}}}, "simulated_growth": {"about": "Simulated every 25 °C. Growth is the metal's atoms a nm² in the last cycle, and counts from 0.15. It's unlimited, as in chemical vapour deposition, if it's over 30 or if a dose of the precursor by itself still deposits over a quarter as much after 200 to 1,900 s of it, on the shared steps, which lack any traps or routes that this cycle's add. That deposit may then still be changing, by tenfold or more. What one reactant deposits otherwise is named at about that share, and etching is a net loss of the metal. Such rates assume an endless supply of gas. Self-limited growth needn't be saturated, since the cycle may clear the residues that stop a reactant by itself. A window is where growth is self-limited, the metal's share of the deposit is within 9 at.% of the film's, the precursor doesn't go on depositing with its residues, and no foreign solid is named. One is named only if it's favoured at the end of every dose (in unlimited growth, of the precursor's), among the elements and the incomplete set of compounds, nearly all binary, that were calculated. The face also has to hold over one atom a nm² of each of its foreign elements, even if only in whole ligands, so a solid may be favoured within a window too. Of several, the one that gains most for each of its atoms is named, though another may be more stable. Where the cycles swing, and no solid passes that test in all of them, one that passes it in over half of them is named. Here the precursor by itself gets up to 2,900 s, which end in up to 600 doses of 2 s. Wherever growth passed those tests as self-limited, up to five cycles were also run with the precursor's dose 100 times as long, and likewise with that of any co-reactant with Al or Zn. The precursor's part of a deposit is its metal, and that co-reactant's is all the rest. Unless that part was then under 4.5 atoms a nm², or under 7.5 times the usual growth, whole runs followed with the dose 10 and 100 times as long, and one that swings gives its mean. A rise from one length to the next is steep if each usual dose's length adds over 0.15 atoms a nm², and over a quarter of the usual growth. Growth doesn't count as self-limited where that part passes 45 atoms a nm² (80 for the precursor on a metal, with a co-reactant of Si or B, or with one of Al or Zn where the precursor alone deposits under 0.15) with or after a steep rise, even if it then levels off. Where the hundredfold dose gave under 45, but over 13.5 and over 22.5 times the usual growth, a dose 1,000 times as long was run too, which counts only if its own rise is steep. All those runs start from the clean face, which a longer dose can poison sooner, so a rise can be missed. The amounts are given up to 400 °C, and not for the further runs. All four functionals put every checked deposition from a halide, a carbonyl or RuO4 too far uphill, by about half of its enthalpy's mean size, so a lack of growth, or etching, may be false even where they agree.", "doubt": "Any metal from the precursor by itself grows at this compound face's rates, though it would soon cover the face, so such growth may be false. The precursor's carbon has no sink in the model's main runs, so any that stays shuts the face, and limits the growth by assumption. A lack of deposition by the precursor alone, or a window's upper end, is therefore no sign that it's stable. In the other limit, if its carbon can also become graphite with no barrier, which may be too easy, the precursor alone first goes on depositing at 200 °C in rev-vdW-DF2. Only bare C atoms and chains become graphite, so any other fragments can jam the face, and delay that by over 100 K. Growth counts as self-limited at 250 to 525 °C in RPBE, though it's unlimited at a lower temperature. Only thresholds tell the two apart, so it may still rise in step with the dose. Growth counts as self-limited at 525 to 600 °C in optB88-vdW, but may not be saturated, since at up to 100 K less the deposit rises steeply with a longer dose. At 200 °C in rev-vdW-DF2; 250 °C in optB88-vdW the cycles don't settle, but swing, and their mean is given. Such swings need the model's uniform layer, and may not be real. In rev-vdW-DF2 at 300 to 400 °C a dose converts or removes nearly all of the main solid in the one layer within reach, so with a deeper reach it might go on. Near or below the simulated amounts of O*, DFT's layers rebuild the face or react, so their saturation is unsure, and a real face may go on reacting.", "rev-vdW-DF2": {"outcomes": {"50 °C": "no growth of CoSi, with solid SiO2 favoured", "75 °C": "no growth of CoSi, with solid Si3N4 favoured", "100 to 175 °C": "no growth of CoSi, with solid SiO2 favoured", "200 °C": "no growth of CoSi, with solid SiO2 favoured; the precursor by itself deposits more if its residues can form CoN (which is unstable to its elements at 300 °C, and so stands for an impure film)", "225 °C": "self-limited growth, off the film's composition, with solid SiO2 favoured; the precursor by itself deposits more if its residues can form CoN (which is unstable to its elements at 300 °C, and so stands for an impure film)", "250 °C": "growth, off the film's composition, with solid SiO2 favoured; the deposit rises steeply with a longer dose of Co(CO)3(NO), to several layers; the precursor by itself deposits more if its residues can form CoN (which is unstable to its elements at 300 °C, and so stands for an impure film)", "275 °C": "unlimited growth, off the film's composition, with solid SiO2 favoured", "300 to 400 °C": "growth, off the film's composition, with solid SiO2 favoured; a dose converts or removes nearly all of the main solid within reach, so the amounts may depend on that assumed depth; the deposit rises steeply with a longer dose of Co(CO)3(NO), to several layers", "425 to 600 °C": "unlimited growth, off the film's composition, with solid SiO2 favoured; a dose converts or removes nearly all of the main solid within reach, so the amounts may depend on that assumed depth", "625 to 650 °C": "unlimited growth, off the film's composition, with solid SiO2 favoured; a dose converts or removes nearly all of the main solid within reach, so the amounts may depend on that assumed depth; the precursor by itself deposits more if its residues can form CoN (which is unstable to its elements at 300 °C, and so stands for an impure film)"}, "°C": [100, 150, 200, 250, 300, 350, 400], "Co in a cycle": [0, 0.063, 0.15, 2.7, 7.8, 11, 12], "Si in a cycle": [0, 0.025, 0.29, 5.4, 16, 21, 24], "Co from the precursor alone, with no sink for its carbon": [0, 0, 0.0068, 0.53, 1.5, 2.2, 2.9], "the same if its residues can form solids": [0, 0.0092, 0.42, 1.5, 2.2, 2.9], "Co from the precursor alone, if its residues can form solids, and its carbon graphite, with no barrier": [0, 0.0092, 0.41, 1.5, 2.2, 2.9], "atoms a nm² in a cycle with longer doses of Co(CO)3(NO)": {"250 °C": {"times as long": [1, 10, 100], "Co": [2.7, 15, 130], "Si": [5.4, 31, 260]}, "300 °C": {"times as long": [1, 10, 100], "Co": [7.8, 37, 190], "Si": [16, 74, 380]}, "325 °C": {"times as long": [1, 10, 100], "Co": [9.4, 210], "Si": [19, 86, 430]}, "350 °C": {"times as long": [1, 10, 100], "Co": [11, 48, 260], "Si": [21, 95, 520]}, "375 °C": {"times as long": [1, 10, 100], "Co": [11, 52, 300], "Si": [22, 100, 590]}, "400 °C": {"times as long": [1, 10, 100], "Co": [12, 57, 340], "Si": [24, 110, 670]}}, "still_changing_in_the_last_cycle": "125, 175 and 225 °C", "earlier_cycles_that_did_grow_where_the_last_doesn't,_if_ten_or_more": {"175 °C": 29}, "where_the_layer_swings_from_cycle_to_cycle_so_that_the_last_ones'_mean_is_given": "200 °C", "C left in broken ligands by its first dose": [0, 0, 0, 0, 0, 0, 0], "at_200_°C_where_the_cycles_give_no_growth": {"left_on_each_nm2": {"O*": 12, "Si*": 9.2, "SiCl*": 4.5, "N*": 0.85}}}, "r²SCAN+rVV10": {"outcomes": {"50 to 125 °C": "no growth of CoSi, with solid Si3N4 favoured", "150 to 175 °C": "no growth of CoSi, with solid SiO2 favoured", "200 to 225 °C": "no growth of CoSi, with solid Si3N4 favoured; the precursor by itself deposits more if its residues can form Co3O4", "250 to 275 °C": "no growth of CoSi, with solid SiO2 favoured; the precursor by itself deposits more if its residues can form CoN (which is unstable to its elements at 300 °C, and so stands for an impure film)", "300 °C": "growth, off the film's composition, with solid SiO2 favoured; the deposit rises steeply with a longer dose of Co(CO)3(NO), to several layers; the precursor by itself deposits more if its residues can form CoN (which is unstable to its elements at 300 °C, and so stands for an impure film)", "325 to 575 °C": "unlimited growth, off the film's composition, with solid SiO2 favoured; a dose converts or removes nearly all of the main solid within reach, so the amounts may depend on that assumed depth; the precursor by itself deposits more if its residues can form CoN (which is unstable to its elements at 300 °C, and so stands for an impure film)", "600 to 650 °C": "unlimited growth, off the film's composition, with solid SiO2 favoured; a dose converts or removes nearly all of the main solid within reach, so the amounts may depend on that assumed depth; the precursor by itself deposits more if its residues can form CoO"}, "°C": [100, 150, 200, 250, 300, 350, 400], "Co in a cycle": [0, 0.014, 0.038, 0.051, 20, 40], "Si in a cycle": [0, 0, 0.076, 0.1, 40, 79], "Co from the precursor alone, with no sink for its carbon": [0, 0, 0.02, 0.022, 0.1, 12, 15], "the same if its residues can form solids": [0, 0, 0.49], "Co from the precursor alone, if its residues can form solids, and its carbon graphite, with no barrier": [0, 0, 0.49], "atoms a nm² in a cycle with longer doses of Co(CO)3(NO)": {"300 °C": {"times as long": [1, 10, 100], "Co": [160, 1500], "Si": [320, 3000]}}, "still_changing_in_the_last_cycle": "225 to 300 °C", "earlier_cycles_that_did_grow_where_the_last_doesn't,_if_ten_or_more": {"175 °C": 11, "250 °C": 32, "275 °C": 74}, "C left in broken ligands by its first dose": [0, 0, 0, 0, 0, 0, 0], "at_275_°C_where_the_cycles_give_no_growth": {"left_on_each_nm2": {"Si*": 15, "O*": 12, "SiCl*": 0.85, "N*": 0.41}, "most_limiting_step": "Co(CO)(NO)* → Co(NO)* + CO*, in the dose and purge of Co(CO)3(NO). Its barrier on the bare face is 0.45 eV. Made ten times faster both ways, it raises the growth a few cycles later from 0.083 to 12, the most of 22 tried that pile up no residue. Over the last 20 of 200 more cycles the mean growth is 14 with that haste, and 0.057 without."}}, "optB88-vdW": {"outcomes": {"50 to 150 °C": "no growth of CoSi, with solid SiO2 favoured", "175 to 225 °C": "no growth of CoSi, with solid Si3N4 favoured; the precursor by itself deposits more if its residues can form CoN (which is unstable to its elements at 300 °C, and so stands for an impure film)", "250 °C": "self-limited growth, off the film's composition, with solid SiO2 favoured; the precursor by itself deposits more if its residues can form CoN (which is unstable to its elements at 300 °C, and so stands for an impure film)", "275 to 375 °C": "growth, off the film's composition, with solid SiO2 favoured; the deposit rises steeply with a longer dose of Co(CO)3(NO), to several layers; the precursor by itself deposits more if its residues can form CoN (which is unstable to its elements at 300 °C, and so stands for an impure film)", "400 to 500 °C": "growth, off the film's composition, with solid SiO2 favoured; the deposit rises steeply with a longer dose of Co(CO)3(NO), to several layers", "525 to 575 °C": "self-limited growth, off the film's composition, with solid SiO2 favoured", "600 °C": "self-limited growth, off the film's composition, with solid SiO2 favoured; a dose converts or removes nearly all of the main solid within reach, so the amounts may depend on that assumed depth", "625 to 650 °C": "growth, off the film's composition, with solid SiO2 favoured; a dose converts or removes nearly all of the main solid within reach, so the amounts may depend on that assumed depth; the deposit rises steeply with a longer dose of Co(CO)3(NO), to several layers"}, "°C": [100, 150, 200, 250, 300, 350, 400], "Co in a cycle": [0, 0.0079, 0.034, 0.18, 1.5, 2.0, 2.8], "Si in a cycle": [0, 0, 0.068, 0.36, 3.0, 4.1, 5.5], "Co from the precursor alone, with no sink for its carbon": [0, 0.0059, 0, 0.023, 0.17, 0.32, 0.39], "the same if its residues can form solids": [0, 0.0092, 1.4, 1.1, 0.87, 0.74, 0.66], "Co from the precursor alone, if its residues can form solids, and its carbon graphite, with no barrier": [0, 0.0092, 1.4, 1.1, 0.87, 0.74, 0.66], "atoms a nm² in a cycle with longer doses of Co(CO)3(NO)": {"250 °C, where a longer dose's amounts are still changing": {"times as long": [1, 10, 100], "Co": [0.18, 0.34, 3.6], "Si": [0.36, 0.68, 7.3]}, "275 °C, where a longer dose's amounts are still changing": {"times as long": [1, 10, 100, 1000], "Co": [0.54, 2.3, 19, 270], "Si": [1.1, 4.6, 38, 540]}, "300 °C": {"times as long": [1, 10, 100], "Co": [1.5, 9.5, 54], "Si": [3.0, 19, 110]}, "325 °C": {"times as long": [1, 10, 100], "Co": [1.8, 9.9, 57], "Si": [3.5, 20, 110]}, "350 °C": {"times as long": [1, 10, 100], "Co": [2.0, 11, 60], "Si": [4.1, 21, 120]}, "375 °C": {"times as long": [1, 10, 100], "Co": [2.3, 11, 62], "Si": [4.6, 22, 120]}, "400 °C": {"times as long": [1, 10, 100], "Co": [2.8, 13, 64], "Si": [5.5, 25, 130]}}, "still_changing_in_the_last_cycle": "150, 200 to 225 and 275 °C", "earlier_cycles_that_did_grow_where_the_last_doesn't,_if_ten_or_more": {"225 °C": 56}, "where_the_layer_swings_from_cycle_to_cycle_so_that_the_last_ones'_mean_is_given": "250 °C", "C left in broken ligands by its first dose": [0, 0, 0, 0, 0, 0, 0], "at_225_°C_where_the_cycles_give_no_growth": {"left_on_each_nm2": {"O*": 11, "N*": 1.7, "SiCl*": 1.4}, "most_limiting_step": "None was confirmed. Making NO* → NO(g) ten times faster both ways raises the growth a few cycles later from 0.051 to 0.86, the most of 25 tried that pile up no residue, but that gain fades. Over the last 20 of 200 more cycles the mean growth is 0.074 with that haste, and 0.029 without. No other step was followed so long."}}, "RPBE": {"outcomes": {"50 to 200 °C": "no growth of CoSi, with solid Si3N4 favoured", "225 °C": "unlimited growth, off the film's composition, with solid Si3N4 favoured", "250 to 275 °C": "self-limited growth, off the film's composition, with solid Si3N4 favoured", "300 to 525 °C": "self-limited growth, off the film's composition, with solid SiO2 favoured", "550 to 650 °C": "unlimited growth, off the film's composition, with solid SiO2 favoured"}, "°C": [100, 150, 200, 250, 300, 350, 400], "Co in a cycle": [0.034, 0.042, 0.13, 0.54, 0.9, 1.0, 1.1], "Si in a cycle": [0.068, 0.083, 0.26, 1.1, 1.8, 2.1, 2.2], "Co from the precursor alone, with no sink for its carbon": [0.032, 0.041, 0.072, 0.13, 0.15, 0.16, 0.18], "the same if its residues can form solids": [0.032, 0.042, 0.087, 0.13, 0.15, 0.16, 0.18], "Co from the precursor alone, if its residues can form solids, and its carbon graphite, with no barrier": [0.032, 0.042, 0.087, 0.13, 0.15, 0.16, 0.18], "atoms a nm² in a cycle with longer doses of Co(CO)3(NO)": {"250 °C": {"times as long": [1, 10, 100], "Co": [0.54, 2.1, 13], "Si": [1.1, 4.1, 25]}, "275 °C": {"times as long": [1, 10, 100], "Co": [0.75, 2.7, 15], "Si": [1.5, 5.5, 30]}, "300 °C": {"times as long": [1, 10, 100], "Co": [0.9, 3.2, 17], "Si": [1.8, 6.5, 34]}, "325 °C": {"times as long": [1, 10, 100], "Co": [0.98, 3.6, 18], "Si": [2.0, 7.2, 36]}, "350 °C": {"times as long": [1, 10, 100], "Co": [1.0, 3.9, 20], "Si": [2.1, 7.8, 39]}, "375 °C": {"times as long": [1, 10, 100], "Co": [1.1, 4.0, 20], "Si": [2.1, 8.1, 41]}, "400 °C": {"times as long": [1, 10, 100], "Co": [1.1, 4.2, 22], "Si": [2.2, 8.5, 44]}}, "still_changing_in_the_last_cycle": "50 °C", "earlier_cycles_that_did_grow_where_the_last_doesn't,_if_ten_or_more": {"175 °C": 13, "200 °C": 11}, "C left in broken ligands by its first dose": [0, 0, 0, 0, 0, 0, 0], "at_200_°C_where_the_cycles_give_no_growth": {"left_on_each_nm2": {"Si*": 15, "N*": 5.0, "O*": 1.6, "NO*": 0.85}, "most_limiting_step": "H* + O* → OH*, in the dose and purge of SiH3Cl. Its barrier on the bare face is 0.83 eV. Made ten times faster both ways, it raises the growth a few cycles later from 0.13 to 0.22, the most of 30 tried that pile up no residue. Over the last 20 of 200 more cycles the mean growth is 0.27 with that haste, and 0.13 without."}}, "rev-vdW-DF2, if every adsorbate crowds every other": {"50 °C": "no growth of CoSi, with solid Si3N4 favoured", "75 °C": "no growth of CoSi, with solid SiO2 favoured", "100 to 125 °C": "no growth of CoSi, with solid Si3N4 favoured", "150 °C": "the equations couldn't be integrated", "175 °C": "no growth of CoSi", "200 °C": "no growth of CoSi; the precursor by itself deposits more if its residues can form CoN (which is unstable to its elements at 300 °C, and so stands for an impure film)", "225 °C": "growth, off the film's composition, with solid Si3N4 favoured; a dose converts or removes nearly all of the main solid within reach, so the amounts may depend on that assumed depth; the deposit rises steeply with a longer dose of Co(CO)3(NO), to several layers", "250 °C": "no growth of CoSi; the precursor by itself deposits more if its residues can form CoN (which is unstable to its elements at 300 °C, and so stands for an impure film)", "275 to 600 °C": "no growth of CoSi", "625 to 650 °C": "no growth of CoSi; the precursor by itself deposits more if its residues can form CoN (which is unstable to its elements at 300 °C, and so stands for an impure film)"}, "rev-vdW-DF2, if a metal atom can join or leave the film with one halogen, as at a kink": {"50 °C": "no growth of CoSi, with solid SiO2 favoured", "75 °C": "no growth of CoSi, with solid Si3N4 favoured", "100 to 175 °C": "no growth of CoSi, with solid SiO2 favoured", "200 °C": "no growth of CoSi, with solid SiO2 favoured; the precursor by itself deposits more if its residues can form CoN (which is unstable to its elements at 300 °C, and so stands for an impure film)", "225 °C": "self-limited growth, off the film's composition, with solid SiO2 favoured; the precursor by itself deposits more if its residues can form CoN (which is unstable to its elements at 300 °C, and so stands for an impure film)", "250 °C": "growth, off the film's composition, with solid SiO2 favoured; the deposit rises steeply with a longer dose of Co(CO)3(NO), to several layers; the precursor by itself deposits more if its residues can form CoN (which is unstable to its elements at 300 °C, and so stands for an impure film)", "275 °C": "unlimited growth, off the film's composition, with solid SiO2 favoured", "300 to 400 °C": "growth, off the film's composition, with solid SiO2 favoured; a dose converts or removes nearly all of the main solid within reach, so the amounts may depend on that assumed depth; the deposit rises steeply with a longer dose of Co(CO)3(NO), to several layers", "425 to 600 °C": "unlimited growth, off the film's composition, with solid SiO2 favoured; a dose converts or removes nearly all of the main solid within reach, so the amounts may depend on that assumed depth", "625 to 650 °C": "unlimited growth, off the film's composition, with solid SiO2 favoured; a dose converts or removes nearly all of the main solid within reach, so the amounts may depend on that assumed depth; the precursor by itself deposits more if its residues can form CoN (which is unstable to its elements at 300 °C, and so stands for an impure film)"}}, "one_simulated_cycle": {"about": "Cycle 19 of rev-vdW-DF2's simulation at 325 °C, on each nm². Only the largest amounts are given.", "doses": [{"dose": "Co(CO)3(NO)", "gases_given_off_less_taken_up": {"CO(g)": 28, "Co(CO)3(NO)(g)": -9.4, "NO(g)": 8.8, "N2(g)": 0.27, "CO2(g)": 0.12, "SiCl2(g)": 0.0084}, "left_after_its_purge": {"O*": 12, "Si*": 11, "N*": 0.099}, "change_in_solids": {"CoSi(s)": 14, "CoSi2(s)": -4.8}}, {"dose": "SiH3Cl", "gases_given_off_less_taken_up": {"H2(g)": 38, "SiH3Cl(g)": -29, "SiCl2(g)": 6.2, "HCl(g)": 5.2, "SiHCl3(g)": 3.7, "H2O(g)": 0.48, "SiH2Cl2(g)": 0.029}, "left_after_its_purge": {"Si*": 16, "O*": 12}, "change_in_solids": {"CoSi2(s)": 14, "CoSi(s)": -14}}]}, "simulated_window_up_to_400_°C": {"rev-vdW-DF2": "none", "r²SCAN+rVV10": "none", "optB88-vdW": "none", "RPBE": "none", "agreement": "No functional has one.", "rev-vdW-DF2, if every adsorbate crowds every other": "none", "rev-vdW-DF2, if a metal atom can join or leave the film with one halogen, as at a kink": "none", "self-limited growth, without the window's other conditions": {"rev-vdW-DF2": "225 °C", "r²SCAN+rVV10": "none", "optB88-vdW": "250 °C", "RPBE": "250 to 400 °C"}}}